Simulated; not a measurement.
{"formula": "ErPO4", "space_group": "I4_1/amd", "property": "relaxed structure and ground state", "method": {"name": "r²SCAN", "program": "our DFT code", "in_general": "The crystal is relaxed with density functional theory in our DFT code, a plane-wave PAW code, using r²SCAN, a meta-GGA functional, with spin. DFT starts from a learned potential's guess (PET-MAD or PET-OMat) where that lies near the starting structure, and from the starting structure too where the guess goes far. A few collinear magnetic orders are tried wherever a moment survives, and the relaxation keeps the starting symmetry unless such an order lowers it. All this is at 0 K, for perfectly ordered crystals, without zero-point energy, spin–orbit coupling, a Hubbard U or long-range dispersion forces.", "caveats": ["Holding 4f in the core leaves false steps in formation energy. Beyond La's own error against measurement, our sesquioxides in plain r²SCAN are bound too weakly by 0.4 eV for each Pr, 0.25 for Nd and 0.1 for Sm, and too strongly by up to 0.1 for Tb to Er and 0.2 for Tm.", "The steps are smaller in alloys. The energy above competing phases mostly cancels these steps. A frozen 4f shell overstates the lanthanides' contraction. In our r²SCAN tests against measured cells, insulators' volumes were typically 2% too large with Pr or Nd and 1 to 2% too small with Dy to Tm, against 0.5% too large with Y, La or Lu.", "Our PAW files hold the 4f electrons of Er in the core, as those of a trivalent ion, so its 4f moments and levels are left out unless a method treats that shell by name."]}, "notes": ["Er is calculated as trivalent, with its 4f electrons held in the core, so their moment and levels are left out. Its PAW file is pslibrary's, regenerated by Quantum ESPRESSO 7.5's atomic code with an added f projector that was set by agreement with VASP.", "Holding 4f in the core leaves false steps in formation energy. Beyond La's own error against measurement, our sesquioxides in plain r²SCAN are bound too weakly by 0.4 eV for each Pr, 0.25 for Nd and 0.1 for Sm, and too strongly by up to 0.1 for Tb to Er and 0.2 for Tm. Gd's and Lu's, with 4f in the valence, are 0.15 and 0.2 too weak on that scale. The steps are smaller in alloys. The energy above competing phases mostly cancels these steps. A frozen 4f shell overstates the lanthanides' contraction. In our r²SCAN tests against measured cells, insulators' volumes were typically 2% too large with Pr or Nd and 1 to 2% too small with Dy to Tm, against 0.5% too large with Y, La or Lu."], "values": {"volume_Å3_per_atom": 11.62, "density_g_per_cm3": 6.24, "band_gap_eV": 6.94, "least_direct_gap_eV": 6.94, "magnetic_order_without_4f_moments": "none"}, "structure": {"origin_choice": 2, "cell": {"a": 6.835, "c": 5.971}, "sites": [["Er", "4a", 0, 0.75, 0.125], ["P", "4b", 0, 0.25, 0.375], ["O", "16h", 0, 0.0741, 0.2138]], "relaxed_in": "r²SCAN", "starting_structure": "a measured one from the Crystallography Open Database", "before_relaxation": {"space_group": "I4_1/amd", "origin_choice": 2, "cell": {"a": 6.851, "c": 5.997}, "sites": [["Er", "4a", 0, 0.75, 0.125], ["P", "4b", 0, 0.25, 0.375], ["O", "16h", 0, 0.0743, 0.216]]}}, "measured": ["Measured at an unlisted temperature: a = 6.851 Å and c = 5.997 Å (Ni et al., American Mineralogist 80, 21, 1995; COD 9001658). The relaxed volume is 0.9% smaller. In the measured cell, the relaxed fractional coordinates put every atom within 0.02 Å of its measured place."], "notes_on_the_results": {"notes": ["Relaxed ErPO₄: space group I4_1/amd, 12 atoms in the primitive cell, 11.62 Å³ per atom, 6.24 g/cm³", "Neighbours: Er has 8 O (4 at 2.28 and 4 at 2.35 Å) [distorted ErO₈ triangular dodecahedron]. P has 4 O at 1.54 Å. O has 1 P at 1.54 Å and 2 Er at 2.28 and 2.35 Å. The shortest Er–Er distance is 3.73 Å.", "Formation energy: −3.337 eV per atom, from hcp Er (space group P6_3/mmc; taken without spin, though weak 5d moments would lower it by about 20 meV per atom), black P (space group Cmce; measured enthalpies usually start from red P or else from white P, which lies higher) and O₂ molecules.", "Magnetism: no moments survive from a start with parallel spins. Er's 4f moment is left out, since its 4f electrons are held in the core.", "Band gap (r²SCAN): 6.94 eV, direct, at Γ."]}, "run_times": {"this_calculation": ["Our DFT code, r²SCAN single point, 2 runs (12 atoms): 6 s (4×4×4 k-mesh, spin-polarised) and 9 s (256 k-points) on 4 vCPUs (Intel Xeon).", "Our DFT code, r²SCAN relaxation (12 atoms, 4×4×4 k-mesh, 6 steps): 11 s on 4 vCPUs (Intel Xeon).", "Our DFT code, r²SCAN single point with band energies, 2 runs (12 atoms, 4×4×4 k-mesh): 5 s (bands at 3 k-points) and 11 s (bands at 50 k-points) on 4 vCPUs (Intel Xeon).", "Together these used 2.8 vCPU-minutes."]}}